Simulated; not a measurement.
{"formula": "Si", "space_group": "Fd-3m", "property": "a dopant's or impurity's charge states, levels and formation energy", "of": {"defect": "interstitial F"}, "series": ["Guests between the atoms in Si (Fd-3m)", "F between the atoms in different crystals"], "results": {"r²SCAN": {"method": {"name": "r²SCAN supercell at one k-point, searched from several starting structures in PBEsol, corrected for its size, and set against HSE06's band edges, with the energies of the states that are stable or nearly so from a larger supercell of 128 atoms at four k-points", "program": "VASP 6.6.1 for the supercells and the alignment of the band edges, and our DFT code for the host's permittivities, gap in HSE06 and competing phases, with our own scripts for the search, the relaxations and the size correction", "known_error": "As it's run here, against 10 measured levels of interstitials (all in Si or Ge), this method was 0.08 eV off on average, or 7% of the gap (18% at worst), where guessing mid-gap is 27% off. Any that it didn't find in the gap (2) count as at its edge. That passed our mark. The tests of the method as it's run here weren't blind: the calculation, and our rules for which values count, were refined after results on those cases had been seen, though nothing was fitted to them. Formation energies were checked only for 8 interstitial 3d metals in Si, and were 0.43 eV (16%) from measured ones on average, and mostly too low.", "formation_energies": "They are VASP's, all raised by 0.03 eV, which is our DFT code's difference from it on single points at a charge of +1, each with its own elements. That is because VASP's PAW files here are lighter."}, "values": {"host_band_gap_in_HSE06_eV": 1.14, "stable_charges": [1, -1], "transition_levels": [{"charges": "+1/-1", "above_valence_band_eV": 0.79, "below_conduction_band_eV": 0.35}], "formation_energy_with_fermi_level_at_valence_band_top_eV": {"+1": 1.84, "-1": 3.42}, "formation_energy_with_fermi_level_in_mid_gap_eV": 2.41, "growth_for_these_energies": {"favours_the_defect": "most", "chemical_potentials_from_elements_at_0_K_eV": {"F": -4.24}, "in_equilibrium_with": ["solid SiF₄ from the Materials Project"]}}, "bader_charges": {"method": "Bader's partition of r²SCAN's density in our DFT code, on VASP's structures and spins, in units of e. They are usually much smaller than formal charges.", "doubt": "For this defect, or for many in silicon, our DFT code warned of the partition, or left some electrons in basins without a nucleus. So all these charges may be far off.", "by_the_cell's_charge": {"+1": {"guest": -0.97, "nearest_neighbours": [{"element": "Si", "count": 2, "mean_charge": -0.2, "in_the_perfect_crystal": 0.0}]}, "−1": {"guest": -0.86, "nearest_neighbours": [{"element": "Si", "count": 10, "mean_charge": 0.15, "in_the_perfect_crystal": 0.0}]}}}, "second_code": {"method": "Our DFT code repeated the stable states in r²SCAN as single points on VASP's structures and spins, with its own PAW files and its own energies of the elements. It then searched each for a lower electronic state, with the spin free and the atoms held. The structures, the band edges, any change in a larger supercell and any hydrogen-like estimate are taken from the first calculation, so those aren't checked.", "levels_above_valence_band": {"(+1/−1)": {"VASP_eV": 0.79, "dft_eV": 0.8, "difference_as_percent_of_the_gap": 0.6}}, "formation_energy_from_the_elements_in_mid_gap": {"VASP_eV": -1.85, "dft_eV": -1.82, "difference_as_percent": 1.7}, "search_by_charge": {"+1": "It found no state more than 0.05 eV lower.", "−1": "It found no state more than 0.05 eV lower."}}}, "HSE06": {"method": {"name": "HSE06 supercell at one k-point, with the atoms relaxed from where r²SCAN left them after a search in PBEsol, and corrected for its size, with r²SCAN's changes of energy in a larger supercell of 128 atoms at four k-points", "program": "Our DFT code, after the semilocal runs in VASP 6.6.1, with our own scripts for the search, the relaxations and the size correction", "known_error": "As it's run here, against 9 measured levels of interstitials (all in Si or Ge), this method was 0.13 eV off on average, or 12% of the gap (28% at worst), where guessing mid-gap is 26% off. Any that it didn't find in the gap (2) count as at its edge. That missed our pass mark, since it lacked over a fifth of the levels. It gave no value for 1 more. The tests of the method as it's run here weren't blind: the calculation, and our rules for which values count, were refined after results on those cases had been seen, though nothing was fitted to them."}, "values": {"host_band_gap_eV": 1.14, "stable_charges": [1, -1], "transition_levels": [{"charges": "+1/-1", "above_valence_band_eV": 0.78, "below_conduction_band_eV": 0.36}]}}, "DD-RSH-CAM": {"method": {"name": "DD-RSH-CAM supercell at one k-point, with the atoms relaxed from where r²SCAN left them after a search in PBEsol, and corrected for its size, with r²SCAN's changes of energy in a larger supercell of 128 atoms at four k-points", "program": "Our DFT code, after the semilocal runs in VASP 6.6.1, with our own scripts for the search, the relaxations and the size correction", "known_error": "As it's run here, against 9 measured levels of interstitials (all in Si or Ge), this method was 0.23 eV off on average, or 20% of the gap (54% at worst), and mostly too high, where guessing mid-gap is 26% off. Any that it didn't find in the gap (2) count as at its edge. That missed our pass mark, since it lacked over a fifth of the levels. It gave no value for 1 more. The tests of the method as it's run here weren't blind: the calculation, and our rules for which values count, were refined after results on those cases had been seen, though nothing was fitted to them."}, "values": {"host_band_gap_eV": 1.09, "stable_charges": [1, -1], "transition_levels": [{"charges": "+1/-1", "above_valence_band_eV": 0.84, "below_conduction_band_eV": 0.24}]}}}, "agreement": "The functionals r²SCAN, HSE06 and DD-RSH-CAM agree that this defect can turn positive (a donor level) or negative (an acceptor level), and that it is stable at a charge of +1 and −1. A level counts here however deep it is, and needn't dope the crystal. The one level that can be compared is (+1/−1): r²SCAN, HSE06 and DD-RSH-CAM put it 69%, 68% and 77% of the way up their gaps, and differ by 9% of the gap. These results aren't independent: the hybrids start from r²SCAN's structures and spins, or from each other's, and try no other charge, and r²SCAN takes HSE06's band edges.", "formation_energy_from_the_elements_in_mid_gap": {"about": "The guest comes from its element at 0 K, and any atom that it replaces returns to its own, so no compound limits their chemical potentials. The Fermi level is in the middle of HSE06's gap, and each method has its own lowest charge there. The elements have r²SCAN's structures and magnetic orders in each method, but for weak moments and moves worth under 0.05 eV, and any change that r²SCAN found in a larger supercell is added in each. Unless it's noted otherwise, the r²SCAN and rev-vdW-DF2 values are VASP's, shifted by our DFT code's difference from it on single points in r²SCAN. The HSE06 value comes from the same code and supercells as its levels, with no dispersion forces. The rev-vdW-DF2 value comes from single points in VASP on r²SCAN's structures and spins, at each charge within 0.5 eV of the lowest in r²SCAN. HSE06's and rev-vdW-DF2's formation energies haven't been checked against measurements.", "r²SCAN": {"program": "VASP, shifted towards our DFT code", "charge": 1, "energy_eV": -1.82}, "HSE06": {"program": "our DFT code", "charge": 1, "energy_eV": -1.67, "by_charge_with_fermi_level_at_valence_band_top_eV": {"+1": -2.24, "−1": -0.69}}, "rev-vdW-DF2": {"program": "VASP, shifted towards our DFT code", "charge": 1, "energy_eV": -1.71}, "agreement": {"on_the_sign": "they agree", "spread_eV": 0.15, "spread_as_percent_of_the_mean_size": 9}}, "explaining_quantities": {"about": "These are for the first supercell, and the charges that came out stable, except those whose energy is only an estimate. Each functional relaxes from the last one's structure, and stops once it's predicted to gain under 8 meV more (16 in r²SCAN, after its first step), so distances may be a few hundredths of an Å off its own minimum, or still the last one's. One k-point can split bonds that should be equal, by as much as 6% for a soft centre in a narrow gap, and so a splitting of that size doesn't show a real distortion. A guest's move off its site may be false too. Orbitals are Kohn–Sham ones at the supercell's one k-point, which misses the band edges, and count from that functional's own valence-band top with no correction for the cell's charge, so they aren't transition levels. The nearest atoms needn't all be bonded.", "host_band_edges_on_r²SCAN's_structure_with_the_mean_potentials_aligned": {"r²SCAN": {"valence_band_top_eV": 0.0, "conduction_band_bottom_eV": 0.79}, "HSE06": {"valence_band_top_eV": -0.26, "conduction_band_bottom_eV": 0.88}}, "host_static_permittivity_in_r²SCAN_principal_values": [11.7, 11.7, 11.7], "r²SCAN": {"moments_and_shares": "within VASP's atomic spheres", "by_charge": {"+1": {"nearest_atoms_Å": {"Si": [1.76, 1.78, 2.84, 2.99]}, "largest_move_of_a_host_atom_Å": 0.54, "the_cell's_moment_μB": 0, "highest_filled_orbital": {"eV": -0.32, "percent_on_the_guest": 0}, "lowest_empty_orbital": {"eV": 1.19, "percent_on_the_guest": 2}}, "-1": {"no_atom_moved_in_this_functional": true, "nearest_atoms_Å": {"Si": [2.31, 2.32, 2.35, 2.35, 2.72, 2.74, 2.75, 2.76, 2.76, 2.78]}, "largest_move_of_a_host_atom_Å": 0.05, "the_cell's_moment_μB": 0, "highest_filled_orbital": {"eV": -0.12, "percent_on_the_guest": 0}, "lowest_empty_orbital": {"eV": 1.24, "percent_on_the_guest": 1}}}}, "HSE06": {"moments_and_shares": "Hirshfeld's and Voronoi's, in our DFT code", "by_charge": {"+1": {"nearest_atoms_Å": {"Si": [1.75, 1.77, 2.85, 2.99]}, "largest_move_of_a_host_atom_Å": 0.54, "the_cell's_moment_μB": 0, "highest_filled_orbital": {"eV": -0.39, "percent_on_the_guest": 0}, "lowest_empty_orbital": {"eV": 1.58, "percent_on_the_guest": 1}}, "-1": {"no_atom_moved_in_this_functional": true, "nearest_atoms_Å": {"Si": [2.31, 2.32, 2.35, 2.35, 2.72, 2.74, 2.75, 2.76, 2.76, 2.78]}, "largest_move_of_a_host_atom_Å": 0.05, "the_cell's_moment_μB": 0, "highest_filled_orbital": {"eV": -0.2, "percent_on_the_guest": 0}, "lowest_empty_orbital": {"eV": 1.63, "percent_on_the_guest": 1}}}}, "DD-RSH-CAM": {"moments_and_shares": "Hirshfeld's and Voronoi's, in our DFT code", "by_charge": {"+1": {"nearest_atoms_Å": {"Si": [1.72, 1.74, 2.87, 3.0]}, "largest_move_of_a_host_atom_Å": 0.52, "the_cell's_moment_μB": 0, "highest_filled_orbital": {"eV": -0.38, "percent_on_the_guest": 0}, "lowest_empty_orbital": {"eV": 1.52, "percent_on_the_guest": 1}}, "-1": {"no_atom_moved_in_this_functional": true, "nearest_atoms_Å": {"Si": [2.31, 2.32, 2.35, 2.35, 2.72, 2.74, 2.75, 2.76, 2.76, 2.78]}, "largest_move_of_a_host_atom_Å": 0.05, "the_cell's_moment_μB": 0, "highest_filled_orbital": {"eV": -0.17, "percent_on_the_guest": 0}, "lowest_empty_orbital": {"eV": 1.56, "percent_on_the_guest": 1}}}}}, "structure": {"host": {"relaxed_in": "r²SCAN", "relaxed_by": "our DFT code", "origin_choice": 2, "cell": {"a": 5.444}, "sites": [["Si", "8a", 0.125, 0.125, 0.125]], "starting_structure": "a measured one from the Crystallography Open Database"}, "defect_in_r²SCAN": {"supercell_vectors_Å": [[8.167, -8.167, 0.0], [8.167, 0.0, 8.167], [0.0, -8.167, 8.167]], "the_16_nearest_atoms_from_the_guest_by_charge_Å": {"+1": [["Si", 0.81, -0.82, -1.33], ["Si", -1.17, 1.17, 0.65], ["Si", 1.99, -2.01, 0.29], ["Si", 0.47, 2.34, 1.79], ["Si", -2.35, -0.48, 1.79], ["Si", 1.89, 0.89, -2.45], ["Si", -0.9, -1.9, -2.44], ["Si", -2.24, 2.24, -1.09], ["Si", 1.82, 0.85, 3.02], ["Si", 3.2, -0.49, 1.65], ["Si", -0.87, -1.83, 3.02], ["Si", 0.49, -3.21, 1.66], ["Si", 3.2, 2.22, -1.01], ["Si", -2.24, -3.21, -1.01], ["Si", 1.83, 3.6, 0.32], ["Si", -3.61, -1.84, 0.33]], "-1": [["Si", 1.34, 1.32, -1.34], ["Si", -1.33, -1.34, -1.35], ["Si", -1.35, 1.36, 1.35], ["Si", 1.36, -1.36, 1.34], ["Si", 0.01, 0.0, 2.72], ["Si", -2.74, 0.0, -0.01], ["Si", 0.0, 2.75, -0.01], ["Si", 0.01, -2.76, -0.02], ["Si", 2.76, -0.01, -0.01], ["Si", 0.01, -0.01, -2.78], ["Si", -1.35, -1.36, 4.08], ["Si", -4.08, -1.36, 1.35], ["Si", 1.36, 1.35, 4.08], ["Si", 1.37, 4.09, 1.35], ["Si", -4.09, 1.35, -1.37], ["Si", -1.35, -4.1, 1.35]]}}}, "notes": {"on all the methods": ["Charges from +1 to −1 were calculated, in a supercell of 54 atoms whose images lie 11.5 Å apart. There, at one mean-value k-point, away from Γ, VASP relaxed 27 defect structures with PBEsol, and then, with r²SCAN, the best at each charge that the defect held. A relaxation stops, often at its first step in the second functional, once it is predicted to gain under 4 meV more in the first or 8 meV in the second (16 after its first step), and that gain is counted. One that runs out of steps may have up to 50 meV left. The size correction (after Kumagai and Oba) uses a static permittivity of 11.7. Of the structures in PBEsol, 16 began from random places, at charges of +1 and −1, and two of these came to no usable end. Where PBEsol left other forms near the best there, the lowest few were relaxed in r²SCAN too. Last, two in PBEsol began from the best structure of a nearby charge. That stage found no clearly lower state that is counted. Since the first supercell's size can decide between close structures, one more of them, at a charge of +1, was relaxed in r²SCAN in a larger one too. No clearly lower state came of that.", "Only its likeliest places and some random ones were calculated, so a lower one may have been missed.", "A guest that takes a host atom's site, and leaves that atom between the others, can count as this defect too, but the search often misses such forms. The values aren't compared with those of the two as separate defects, which may cost less.", "Only the nearest neighbours are listed, so longer bonds may be left out.", "Every value leaves out spin–orbit coupling, which in r²SCAN narrows the host's gap by 0.02 eV (2%).", "The host was relaxed with its symmetry kept. On a coarser k-mesh that both codes took, VASP's gap with the supercell's PAW files differs from our DFT code's in HSE06 by +0.010 eV (+0.9%), and in DD-RSH-CAM by +0.034 eV (+3.1%).", "DD-RSH-CAM's share of exact exchange comes from the electronic permittivity in r²SCAN, and wasn't made self-consistent. Fitted to the screening in the random-phase approximation on r²SCAN's bands, its inverse range is 1.23 Å⁻¹.", "The search can still miss a lower structure. In 91 settled defects of a random sample, twelve further random starting structures at each charge that they held lowered the least energy at some Fermi level by over 0.1 eV in 11, in r²SCAN's first supercell. The median of those falls was 0.4 eV (17% of the gap), and the largest 1.9 eV. Counting unstable charges too, 27 of 424 states fell by over 0.1 eV. This record's values include no such further random structures.", "To scale any error here, 0.1 eV is 8.8% of this crystal's gap in HSE06. The tests and other runs of ours that the methods' notes cite mostly used earlier builds of the programs."], "on r²SCAN": ["Aligned by the mean electrostatic potential, HSE06's valence-band top lies 0.26 eV below r²SCAN's, and its conduction-band bottom 0.09 eV above r²SCAN's, whose gap is 0.79 eV with the supercell's settings. Unless it is said below, a deep level stays put while those edges move, so its depth changes by that edge's shift.", "With r²SCAN, VASP also relaxed the states that are stable or nearly so in a larger supercell, of 128 atoms whose images lie 15.4 Å apart, and corrected them likewise. That changed their energies by +0.31 eV at +1 and −0.03 eV at −1. In that cell they and the perfect crystal were last relaxed with four k-points in place of one, which by itself changed their energies by up to 0.16 eV. The results include those changes, while the structures are the first cell's. Any other charge takes the change of the nearest one that was repeated. Counting from the valence-band top, the first cell alone gave (+1/−1) at 0.96 eV. A still larger cell might move (+1/−1) and the formation energy by up to as much again, either way.", "The level (+1/−1) takes more than one electron at once (negative U), and there the charge 0 lies 0.32 eV higher by a hydrogen-like estimate.", "At a charge of −1, it has 10 Si at 2.31 to 2.78 Å. At a charge of +1, it has 2 Si at 1.77 Å.", "From its element at 0 K, whatever else that would form, it costs 4.24 eV less.", "F₂ is taken as no richer than at 1000 K and 1 bar, and all else is at 0 K.", "The chemical potentials rest on energies at 0 K in r²SCAN, by our DFT code, of the elements, the host and any competing phases, each relaxed within its symmetry and searched for lower magnetic states in small cells. Those phases were picked from lists of known and predicted crystals by earlier calculations and learned potentials' estimates, so one may have been missed. Unmeasured cells that seem to be only the host with a little of the guest weren't counted.", "The potentials depend on a compound that is made of molecules, and is counted as a solid at 0 K. If it's a gas in a real growth, the defect's cost could differ by an eV or more."], "on HSE06": ["Our DFT code then relaxed the perfect cell and two of the defect's structures in HSE06, on the same lattice. The perfect cell's atoms hardly moved. The valence-band top is the perfect cell's highest level, moved by HSE06's step from its k-point to the true top, and the gap of 1.1 eV is HSE06's by our DFT code.", "At each structure's end our DFT code searched for a lower electronic state, with the net spin free. The atoms were held in that search, so it can miss a state that is lower only once they have moved. For the states that count it found none more than 0.03 eV lower.", "With r²SCAN, VASP also relaxed the states that are stable or nearly so in a larger supercell, of 128 atoms whose images lie 15.4 Å apart, and corrected them likewise. That changed their energies by +0.31 eV at +1 and −0.03 eV at −1. In that cell they and the perfect crystal were last relaxed with four k-points in place of one, which by itself changed their energies by up to 0.16 eV. HSE06 wasn't run in that cell, and its energies at those charges are given the same changes. A still larger cell might move a level by up to as much again, either way. Any other charge takes the change of the nearest one that was repeated.", "As the Fermi level rises through the gap, the defect's charge goes from +1 to −1. (+1/−1) lies 0.78 eV above the valence-band top and 0.36 eV below the conduction-band bottom. It takes more than one electron at once (negative U), and there the charge 0 lies 0.34 eV higher by a hydrogen-like estimate.", "Counting from the valence-band top, the study from r²SCAN's energies, in the same gap, has (+1/−1) at 0.79 eV.", "At a charge of −1, it has 10 Si at 2.31 to 2.78 Å. At a charge of +1, it has 2 Si at 1.76 Å.", "The defect's own relaxation in HSE06 gained 0.01 eV at +1 and 0.00 eV at −1."], "on DD-RSH-CAM": ["Our DFT code then relaxed the perfect cell and two of the defect's structures in DD-RSH-CAM, on the same lattice. The perfect cell's atoms hardly moved. The valence-band top is the perfect cell's highest level, moved by DD-RSH-CAM's step from its k-point to the true top, and the gap of 1.1 eV is DD-RSH-CAM's by our DFT code. DD-RSH-CAM's share of exact exchange falls from 100% at short range to 8% at long range, which is the inverse of the crystal's electronic permittivity, and is half way between at 0.4 Å.", "At each structure's end our DFT code searched for a lower electronic state, with the net spin free. The atoms were held in that search, so it can miss a state that is lower only once they have moved. For the states that count it found none more than 0.03 eV lower.", "With r²SCAN, VASP also relaxed the states that are stable or nearly so in a larger supercell, of 128 atoms whose images lie 15.4 Å apart, and corrected them likewise. That changed their energies by +0.31 eV at +1 and −0.03 eV at −1. In that cell they and the perfect crystal were last relaxed with four k-points in place of one, which by itself changed their energies by up to 0.16 eV. DD-RSH-CAM wasn't run in that cell, and its energies at those charges are given the same changes. A still larger cell might move a level by up to as much again, either way. Any other charge takes the change of the nearest one that was repeated.", "As the Fermi level rises through the gap, the defect's charge goes from +1 to −1. (+1/−1) lies 0.84 eV above the valence-band top and 0.24 eV below the conduction-band bottom. It takes more than one electron at once (negative U), and there the charge 0 lies 0.22 eV higher by a hydrogen-like estimate.", "Counting from the valence-band top, the study from r²SCAN's energies, in HSE06's gap of 1.1 eV, has (+1/−1) at 0.79 eV. That puts (+1/−1) 0.35 eV below HSE06's conduction-band bottom.", "At a charge of −1, it has 10 Si at 2.31 to 2.78 Å. At a charge of +1, it has 2 Si at 1.73 Å.", "The defect's own relaxation in DD-RSH-CAM gained 0.04 eV at +1 and 0.00 eV at −1."]}, "run_times": ["HSE06 single point, with a search for lower states, in our DFT code (54 atoms): 12 s on one H100.", "HSE06 relaxation, with a search for lower states, in our DFT code (54 atoms): 12 s on one H100.", "HSE06 band edges of the host in our DFT code (2 atoms): 6 s on 16 vCPUs (AMD EPYC).", "HSE06 relaxation, with a search for lower states, in our DFT code, 2 runs (55 atoms): 198 to 202 s each on 8 vCPUs (AMD EPYC).", "DD-RSH-CAM single point, with a search for lower states, in our DFT code (54 atoms): 25 s on one H100.", "DD-RSH-CAM relaxation, with a search for lower states, in our DFT code (54 atoms): 16 s on one H200.", "DD-RSH-CAM band edges of the host in our DFT code (2 atoms): 8 s on 16 vCPUs (AMD EPYC).", "DD-RSH-CAM relaxation, with a search for lower states, in our DFT code, 2 runs (55 atoms): 347 to 455 s each on 8 vCPUs (AMD EPYC).", "HSE06 single point of a reference in our DFT code (2 atoms): 5 s on 8 vCPUs (AMD EPYC).", "r²SCAN single point, with a search for lower states, in our DFT code, 3 runs (54 to 55 atoms): 48 to 70 s each on 8 vCPUs (AMD EPYC, Intel Xeon).", "r²SCAN single point of a reference in our DFT code (2 atoms): 5 s on 8 vCPUs (AMD EPYC)."]}